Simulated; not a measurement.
{"formula": "MgIr4Ga3", "space_group": "P4/mmm", "property": "orbital make-up of the electronic states", "method": {"name": "r²SCAN, with Löwdin's projections of the states", "program": "our DFT code", "known_error": "In our tests on 61 crystals, our DFT code and VASP agreed within 0.05 eV on a centre and 1 point on a share nine times in ten, but another choice of orbitals often changes a share by 10 to 60% of itself, and typically moves a centre by 0.1 eV, or by 0.3 for an early metal's d and 0.7 for a metal's p."}, "notes": ["Our DFT code projects the states on free atoms' orbitals, made orthogonal by Löwdin's method, and our own script averages over energy, so counts and shares are approximate.", "A shell's centre is the mean energy of the middle 80% of its filled states, over all its element's atoms, and its marks are the means around their 10% and 90% points. Its count includes its share of the bonds, so a formally empty shell has one too.", "Energies are from the Fermi level, and states are counted down to −12 eV, or −17 for Ga 4s and Ga 4p. A shell may have gaps between its marks, so its centre is a mean and needn't be a level. Weight in a distant band can pull a mark far out, and the centre too.", "Densities of states are of both spins, and are converged to about 5%, except beside narrow peaks and in dips. Those at the Fermi level are averaged over about 0.1 eV, so beside a steep edge they take in its tail.", "The rest of the states lies in shells that aren't named, such as most elements' outer s, or in no orbital, as between the atoms. Most metals' empty p shells aren't projected on, so their neighbours' counts and shares take in part of that weight.", "These states are calculated without spin–orbit coupling, which would split Ir 5d."], "structure": {"cell": {"a": 4.279, "c": 6.074}, "sites": [["Mg", "1a", 0, 0, 0], ["Ir", "4i", 0, 0.5, 0.2571], ["Ga", "1b", 0, 0, 0.5], ["Ga", "1c", 0.5, 0.5, 0], ["Ga", "1d", 0.5, 0.5, 0.5]], "relaxed_in": "r²SCAN", "starting_structure": "a calculated one from the Alexandria database"}, "values": {"filled_shells": {"Ir 5d": {"electrons_per_atom": 8.2, "centre_eV": -3.15, "lower_mark_eV": -5.8, "upper_mark_eV": -1.3}, "Ga 4s": {"electrons_per_atom": 1.0, "centre_eV": -8.31, "lower_mark_eV": -10.8, "upper_mark_eV": -4.7}, "Ga 4p": {"electrons_per_atom": 2.3, "centre_eV": -4.94, "lower_mark_eV": -8.9, "upper_mark_eV": -1.7}}, "states_at_the_fermi_level_per_eV_per_atom": 0.14, "mean_states_per_eV_per_atom_in_ranges_from_the_fermi_level": {"−1.5 to 0 eV": 0.43, "−0.3 to 0 eV": 0.16, "0 to 0.3 eV": 0.13, "0 to 1.5 eV": 0.35}, "shares_at_the_fermi_level_percent": {"Ir 5d": 65, "Ga 4p": 19, "Ga 4s": 2, "the rest": 14}, "states_at_the_fermi_level_per_eV_per_atom_of_its_element": {"Ir 5d": 0.18, "Ga 4s": 0.008, "Ga 4p": 0.07}}, "ground_state": {"method": "r²SCAN", "program": "our DFT code", "energy_above_hull_meV_per_atom": 0, "magnetic_order": "none"}, "notes_on_the_results": {"notes": ["Within 1.5 eV of the Fermi level the density of states, per eV and atom and averaged over about 0.1 eV, is highest (1.02) at the lower end of that range. Within 1.5 eV of the Fermi level it is lowest (0.12) at +0.40 eV."]}, "run_times": {"this_property": ["Our DFT code, r²SCAN single point with density of states (8 atoms, 384 k-points, 2,475-point k-mesh for the density of states): 30 s on 4 vCPUs (AMD EPYC)."]}}